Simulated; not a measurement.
{"formula": "La6BiSb3Te2", "space_group": "C2/m", "property": "plasma frequency and Fermi velocity", "method": {"name": "r²SCAN+rVV10", "program": "The DFT code and BoltzTraP2 26.3.1", "known_error": "In our tests on 28 metals, its plasma frequencies missed the measured ones by 13% in the median and were mostly too high, most of all in the magnets Fe and FeSn, at 1.7 and 2.6 times the measured."}, "notes": ["BoltzTraP2 interpolated the bands from 1102 irreducible k-points. The sums over the Fermi surface are at 300 K, without spin–orbit coupling. The plasma frequency is Drude's, unscreened. All electrons are taken to have one mean free path λ, which isn't calculated. Correlations that make electrons heavier are left out."], "structure": {"cell": {"a": 20.115, "b": 4.617, "c": 9.22, "beta": 103.33}, "sites": [["La", "4i", 0.1643, 0, 0.588], ["La", "4i", 0.1675, 0, 0.0779], ["La", "4i", 0.4983, 0, 0.2521], ["Bi", "2a", 0, 0, 0], ["Sb", "2c", 0, 0, 0.5], ["Sb", "4i", 0.3327, 0, 0.1674], ["Te", "4i", 0.3326, 0, 0.6655]], "relaxed_in": "r²SCAN+rVV10", "starting_structure": "a calculated one from the Alexandria database"}, "values": {"plasma_frequency_eV": 3.31, "rms_fermi_velocity_1e5_m_per_s": 6.43, "resistivity_times_mean_free_path_1e-16_ohm_m2": 29.5, "lowest_plasma_frequency_eV": 3.23, "highest_plasma_frequency_eV": 3.35, "resistivity_times_mean_free_path_along_best_axis_1e-16_ohm_m2": 28.5, "resistivity_times_mean_free_path_along_worst_axis_1e-16_ohm_m2": 31.3}, "ground_state": {"method": "r²SCAN+rVV10", "program": "dft", "energy_above_hull_meV_per_atom": 2, "magnetic_order": "none"}, "notes_on_the_results": {"notes": ["The plasma frequency is 3.23 eV at 12° from a and 3.35 across that direction, with a root mean square of 3.31. On their own k-mesh, these sums have 0.35 states per eV and atom at the Fermi level.", "The resistivity times λ is 28.5 × 10⁻¹⁶ Ω m² along b, 28.9 at 6° from the normal to the ab plane and 31.3 at 6° from a, with a harmonic mean of 29.5."]}, "run_times": {"this_property": ["r²SCAN+rVV10 single point with band energies, 7 runs (12 atoms, 120 k-points): from 19 s (bands at 58 k-points) to 1.8 min (bands at 1,102 k-points) on 16 vCPUs, summing to 6.3 min.", "BoltzTraP2, band interpolation and Boltzmann transport, 4 runs (12 atoms, 4 bands): from 2 s (58 irreducible k-points) to 6 s (1,102 irreducible k-points) on 4 vCPUs (Intel Xeon), summing to 13 s.", "Together these used 1.7 vCPU-hours."]}}